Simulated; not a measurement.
{"formula": "MgCuIn2", "space_group": "Cmcm", "property": "relaxed structure and formation energy", "method": {"name": "r²SCAN", "program": "dft", "known_error": "On alloys and other crystals with few anions or none in our tests, it missed measured formation enthalpies by 0.05 eV per atom and volumes by 1.5% on average. Its competing phases and elements may have used any of our builds. Put on one zero, their energies agreed within 0.13 meV per atom in nine of ten, but about one magnetic run in fifty ended in another state."}, "notes": ["A learned potential took the relaxation's first steps, and DFT finished it. No distortion of lower symmetry was looked for, except any that an order of spins or orbitals brings, so the crystal may be unstable against one.", "The hull is built from a list of measured and predicted phases of these elements, in the same method. Most of those were relaxed by a learned potential and then loosely by DFT, which in a few left the potential's cell as it was.", "In our tests the cohesive energies of 22 transition metals missed by 0.4 eV per atom on average, and a compound carries its elements' errors in proportion.", "The states at the Fermi level are averaged over about 0.1 eV.", "The formation energy is relative to hcp Mg, fcc Cu and tetragonal In.", "Our list of phases has no other structure of this formula, so none was compared."], "structure": {"cell": {"a": 4.244, "b": 9.928, "c": 7.631}, "sites": [["Mg", "4c", 0, 0.0648, 0.25], ["Cu", "4c", 0, 0.7825, 0.25], ["In", "8f", 0, 0.3582, 0.0507]], "relaxed_in": "r²SCAN", "before_relaxation": {"source": "a guess, made by putting other elements into another crystal's structure, and relaxing or resizing it with learned potentials", "space_group": "Cmcm", "cell": {"a": 4.171, "b": 9.772, "c": 7.827}, "sites": [["Mg", "4c", 0, 0.0627, 0.25], ["Cu", "4c", 0, 0.7781, 0.25], ["In", "8f", 0, 0.3573, 0.0524]]}}, "values": {"formation_energy_eV_per_atom": -0.094, "energy_above_hull_meV_per_atom": 20, "cohesive_energy_eV_per_atom": 2.7, "band_gap_eV": 0.0, "states_at_fermi_level_per_eV_per_atom": 0.24, "unenhanced_sommerfeld_coefficient_mJ_per_K2_per_mol_of_atoms": 0.57, "density_g_per_cm3": 6.56, "volume_Å3_per_atom": 20.1, "magnetic_order": "none", "dimensions_of_bonding": 3, "is_polar": false, "nearest_neighbours_Å": {"Cu–In": 2.69, "Mg–Cu": 2.8}, "neighbours": {"Mg": "3 Cu (1 at 2.80 and 2 at 3.03 Å) and 10 In (4 at 3.22, 2 at 3.29 and 4 at 3.32 Å)", "Cu": "6 In (2 at 2.69 and 4 at 2.72 Å) and 3 Mg (1 at 2.80 and 2 at 3.03 Å)", "In": "3 Cu (1 at 2.69 and 2 at 2.72 Å), 4 In (1 at 2.92, 1 at 3.04 and 2 at 3.12 Å) and 5 Mg (2 at 3.22, 1 at 3.29 and 2 at 3.32 Å)"}, "lowest_mixture_of_other_formulas": [{"formula": "MgCu2In2", "space_group": "P-3m1", "share_of_atoms": 0.417, "formation_energy_eV_per_atom": -0.12, "structure_is_by_analogy": true}, {"formula": "MgIn", "space_group": "P4/mmm", "share_of_atoms": 0.333, "formation_energy_eV_per_atom": -0.136, "structure_is_from": "the Materials Project"}, {"formula": "CuIn2", "space_group": "Fm-3m", "share_of_atoms": 0.25, "formation_energy_eV_per_atom": -0.078, "structure_is_by_analogy": true}], "energy_above_that_mixture_meV_per_atom": 20}, "notes_on_the_results": {"notes": ["The relaxed crystal is itself among the listed phases, one built by analogy.", "No moments survive from a start with parallel spins."]}, "run_times": {"relaxation_and_ground_state": ["The learned potential PET-MAD, first guess at the structure, which DFT may not use (8 atoms): 14 s on 4 vCPUs (AMD EPYC).", "r²SCAN single point, 4 runs (8 atoms): from 13 s (240 k-points, light settings) to 30 s (540 k-points) on 4 vCPUs (Intel Xeon), summing to 89 s.", "r²SCAN relaxation, 2 runs (8 atoms): 8 s (540 k-points, 5 steps) and 23 s (240 k-points, 6 steps) on 16 vCPUs.", "r²SCAN single point with band energies (8 atoms, 288 k-points, bands at 244 k-points): 18 s on 16 vCPUs (Intel Xeon).", "Together these used 20 vCPU-minutes."]}}